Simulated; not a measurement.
{"material": "amorphous SiO₂/largely crystalline HfO₂ with an oxide layer of 75% Pb and 25% Sm", "family": "dipole layers between amorphous silica and largely crystalline hafnia", "design": {"dopant": "Pb", "codopant": "Sm", "share": 25}, "added_cations_1e14_per_cm2": {"Pb": 5.44, "Sm": 1.81}, "method": "Learned potentials made this structure. NEP89 quenched the two films, and PET-MAD relaxed them, and then, with every mass set to 25 u, melted the middle of the stack at 5000 K, held it at 3200 K for 4.5 ps, cooled it to 1400 K in 9 ps and then to 100 K, and relaxed it. r²SCAN in our DFT code at 500 eV (PAW, Γ point, dipole correction) then relaxed it for up to 12 steps, towards 0.12 eV/Å. Atoms tagged 0 stayed where the potentials put them, and those tagged 2 moved as one body. The undoped stacks' and crystalline oxides' values were calculated beforehand in our DFT code, with the same PAW files. A threshold shift is the vacuum step of a blank, which is the same stack with a layer of HfO₂, less this stack's. The learned potential is poor for open 4f shells, so it melted Y in place of Sm, and only the DFT relaxation tells the two apart. There Sm is trivalent, with its 4f electrons held in the core, so their levels are left out of the gap.", "check_against_measurements": "This method missed its check: for six elements, differences between mean shifts were 0.32 V off, where 0.25 was allowed and predicting no change gives 0.44. That supports a large change's direction, and not its size. The other quantities are unchecked. No measured shift was compared for Pb. No measured shift was compared for Sm.", "limits": "There is no silicon channel, gate metal or fixed charge, and the layer was put at the interface by hand. The potentials have no explicit long-range electrostatics. PET-MAD's energies favour large dipoles more than r²SCAN's do, so it probably exaggerates differences between layers. The slab's free faces can set its gap. The melt's height is fixed by an assumed volume for each oxide, which the added thickness mostly repeats.", "note": "This is one small glass. Its step scatters from glass to glass by 0.6 to 1.2 V, depending on the layer, so only the mean of many is a prediction. A state's shares are as our DFT code divides it among the atoms, and another division would give other shares.", "caution": "Some of these results are doubtful; see the notes after them.", "zero_of_the_shifts": "The blank only adds HfO₂ to HfO₂, which should shift nothing, yet its vacuum step lies 0.26 ± 0.05 V from that of the stack with no layer, for an unknown cause. So the zero of these shifts is unsure by about that much, and those from the blank were mostly more negative than the measured ones.", "threshold_shift_of_all_cells_V": {"mean": -0.701, "standard_error": 0.072, "cells": 126, "mean_from_the_stack_with_no_layer": -0.436}, "r2SCAN": {"vacuum_step_hafnia_less_silica_eV": -1.721, "slab_gap_eV": 3.33, "highest_filled_state_shares": {"O": 0.87, "Si": 0.03, "Hf": 0.0, "Pb": 0.1, "Sm": 0.0}, "lowest_empty_state_shares": {"O": 0.35, "Si": 0.01, "Hf": 0.06, "Pb": 0.51, "Sm": 0.07}, "threshold_shift_V": 0.113, "largest_force_left_eV_per_angstrom": 0.558, "dopants": {"Pb": {"effective_coordination_number": 3.49, "oxygen_bond_angstrom": 2.334, "share_of_its_oxygens_on_Si": 0.32, "share_of_its_oxygens_on_Hf": 0.68}, "Sm": {"effective_coordination_number": 6.34, "oxygen_bond_angstrom": 2.355, "share_of_its_oxygens_on_Si": 0.0, "share_of_its_oxygens_on_Hf": 1.0}}, "Si_O_Si_bridges": 45, "oxygens_on_one_Si": 6, "O_O_bonds": 0}, "structure_from_the_learned_potentials": {"cell_angstrom": [10.5, 10.5, 30.0], "elements": "O O O Si O Si O Si O O O Si Si O Si O Si O O Si O O O Si Si O O O Si Si O Si O Si O Si O Si O Si O O Si O Si O O O O Si O O O O O O O O O O Si O Si O Si O O O O O Si O Hf Hf O Hf O O O O O O Hf O Hf Hf O Hf O Hf O O O O O Hf Hf Hf O O Hf O Hf O O O O Hf Hf O O O Hf O O O Hf O O Hf O O O Hf O O O O O O Hf O Hf O O O Hf O O Hf O O Hf O Pb O O O Pb Pb O O Pb O Pb Pb O O O Sm Sm", "tags": "11101001101000111110100100000011100101010110010010110101001111001000111022211212212212111122111211121212112121212212112221222121211121221212122111111111111111111", "positions_angstrom": [[2.557, 5.989, 10.198], [3.176, 1.303, 11.697], [4.895, 0.501, 10.168], [3.048, 6.274, 8.702], [5.592, 5.598, 9.871], [3.704, 4.766, 6.237], [3.866, 1.414, 7.748], [4.756, 1.681, 11.347], [6.997, 9.445, 18.832], [5.513, 8.206, 5.623], [6.262, 4.726, 12.218], [8.765, 9.824, 6.555], [5.03, 0.634, 8.564], [2.208, 0.648, 5.799], [2.908, 10.198, 11.519], [6.686, 9.296, 12.664], [5.607, 7.115, 9.262], [10.215, 7.959, 12.459], [8.498, 1.411, 10.08], [8.962, 6.721, 6.746], [0.028, 7.384, 17.135], [8.94, 5.704, 8.026], [10.147, 10.12, 5.711], [10.254, 6.366, 12.898], [7.987, 1.631, 8.542], [7.657, 6.452, 5.776], [0.04, 3.918, 9.183], [5.44, 9.821, 7.673], [5.764, 9.775, 6.066], [8.961, 4.293, 8.823], [3.636, 4.955, 12.419], [5.55, 8.496, 11.911], [1.022, 1.463, 9.39], [3.611, 1.467, 6.147], [2.461, 5.691, 5.634], [5.023, 5.546, 13.025], [8.666, 0.412, 7.745], [9.064, 1.491, 11.596], [1.766, 6.825, 7.881], [1.148, 10.335, 9.316], [6.324, 6.992, 7.82], [7.819, 4.254, 10.046], [2.326, 5.062, 11.482], [6.371, 1.542, 8.615], [6.106, 6.777, 6.214], [9.472, 0.036, 12.266], [8.414, 3.063, 7.893], [5.112, 5.533, 5.811], [2.553, 9.89, 9.959], [1.471, 6.856, 6.272], [6.099, 8.158, 10.381], [0.034, 9.516, 10.188], [4.819, 0.511, 5.471], [1.158, 5.711, 12.391], [8.879, 8.308, 7.151], [5.273, 3.055, 10.569], [3.632, 4.993, 7.858], [3.628, 3.132, 5.825], [1.536, 9.829, 12.363], [10.359, 2.462, 11.503], [0.052, 9.403, 11.811], [5.21, 7.075, 12.614], [1.202, 9.896, 6.217], [1.726, 8.403, 5.738], [6.276, 4.34, 10.601], [1.096, 9.805, 7.822], [4.09, 7.516, 8.901], [7.354, 10.024, 5.738], [5.442, 1.568, 12.767], [2.019, 3.603, 10.849], [0.755, 2.844, 10.213], [10.402, 6.494, 6.005], [4.155, 9.408, 24.095], [9.412, 9.403, 24.107], [5.302, 0.655, 24.529], [3.148, 9.361, 20.48], [1.713, 4.128, 20.82], [0.376, 2.403, 22.711], [1.891, 0.365, 16.848], [5.627, 5.906, 22.71], [5.298, 4.157, 24.524], [4.758, 0.476, 16.98], [4.151, 5.904, 24.095], [8.158, 2.403, 22.524], [5.676, 0.638, 18.996], [1.493, 0.655, 22.993], [7.398, 4.15, 20.737], [9.868, 5.666, 16.416], [2.02, 2.51, 18.744], [8.275, 6.095, 20.407], [0.378, 9.404, 22.712], [8.153, 5.906, 22.524], [1.827, 0.596, 20.79], [9.827, 5.63, 19.127], [4.599, 2.446, 18.716], [1.488, 7.653, 22.989], [3.448, 9.426, 17.14], [3.267, 2.438, 20.398], [7.1, 6.165, 18.81], [2.862, 0.659, 24.468], [5.682, 7.654, 18.964], [0.055, 7.649, 24.522], [3.237, 5.902, 20.379], [5.297, 7.655, 24.526], [7.203, 2.178, 18.655], [6.969, 0.694, 20.806], [8.116, 0.655, 24.486], [0.467, 7.609, 19.161], [4.152, 2.404, 24.097], [5.203, 5.298, 14.587], [2.901, 5.901, 22.506], [2.599, 8.273, 15.717], [1.489, 4.153, 22.99], [2.906, 9.415, 22.508], [4.905, 7.888, 17.043], [5.633, 9.408, 22.716], [8.326, 2.204, 20.425], [4.534, 5.873, 18.722], [2.858, 4.156, 24.464], [9.41, 2.4, 24.107], [0.373, 5.902, 22.707], [9.864, 9.347, 18.811], [8.112, 7.655, 24.481], [6.743, 4.155, 23.006], [0.055, 4.152, 24.525], [0.619, 4.264, 16.892], [2.905, 2.402, 22.506], [9.518, 0.632, 20.576], [2.859, 7.657, 24.458], [4.491, 9.433, 18.948], [8.406, 9.416, 20.307], [2.028, 9.074, 18.746], [9.407, 5.901, 24.106], [7.006, 7.706, 20.852], [8.112, 4.154, 24.48], [8.162, 9.412, 22.525], [0.81, 4.201, 18.943], [0.059, 0.652, 24.528], [1.765, 7.673, 20.875], [6.747, 0.656, 23.01], [4.338, 0.705, 20.574], [5.632, 2.405, 22.717], [6.742, 7.656, 23.007], [9.538, 7.684, 20.63], [3.257, 2.186, 16.69], [10.246, 6.317, 14.562], [4.092, 9.235, 12.005], [4.344, 4.16, 20.663], [3.725, 6.187, 16.16], [6.848, 0.484, 13.938], [1.882, 5.97, 18.866], [4.328, 7.615, 20.578], [0.568, 8.93, 15.478], [9.814, 2.746, 19.06], [7.924, 4.164, 13.685], [8.756, 2.481, 16.97], [8.249, 4.545, 16.676], [8.064, 2.118, 12.671], [9.007, 5.536, 12.385], [5.897, 4.214, 19.023], [0.652, 0.605, 18.965]]}, "structure_after_r2SCAN": {"cell_angstrom": [10.5, 10.5, 30.0], "elements": "O O O Si O Si O Si O O O Si Si O Si O Si O O Si O O O Si Si O O O Si Si O Si O Si O Si O Si O Si O O Si O Si O O O O Si O O O O O O O O O O Si O Si O Si O O O O O Si O Hf Hf O Hf O O O O O O Hf O Hf Hf O Hf O Hf O O O O O Hf Hf Hf O O Hf O Hf O O O O Hf Hf O O O Hf O O O Hf O O Hf O O O Hf O O O O O O Hf O Hf O O O Hf O O Hf O O Hf O Pb O O O Pb Pb O O Pb O Pb Pb O O O Sm Sm", "tags": "11101001101000111110100100000011100101010110010010110101001111001000111022211212212212111122111211121212112121212212112221222121211121221212122111111111111111111", "positions_angstrom": [[2.606, 6.002, 10.22], [3.292, 1.269, 11.776], [4.929, 0.462, 10.172], [3.048, 6.274, 8.702], [5.564, 5.516, 9.8], [3.704, 4.766, 6.237], [3.866, 1.414, 7.748], [4.88, 1.61, 11.394], [8.185, 10.219, 18.205], [5.513, 8.206, 5.623], [6.362, 4.783, 12.15], [8.765, 9.824, 6.555], [5.03, 0.634, 8.564], [2.208, 0.648, 5.799], [2.95, 10.194, 11.495], [6.639, 9.19, 12.737], [5.596, 7.06, 9.259], [10.247, 7.985, 12.153], [8.495, 1.456, 10.082], [8.962, 6.721, 6.746], [1.203, 8.076, 16.632], [8.94, 5.704, 8.026], [10.147, 10.12, 5.711], [10.347, 6.506, 12.846], [7.987, 1.631, 8.542], [7.657, 6.452, 5.776], [0.04, 3.918, 9.183], [5.44, 9.821, 7.673], [5.764, 9.775, 6.066], [8.961, 4.293, 8.823], [3.708, 4.864, 12.426], [5.522, 8.409, 11.959], [1.17, 1.567, 9.261], [3.611, 1.467, 6.147], [2.461, 5.691, 5.634], [5.105, 5.452, 13.003], [8.666, 0.412, 7.745], [9.109, 1.549, 11.573], [1.766, 6.825, 7.881], [1.201, 10.44, 9.264], [6.324, 6.992, 7.82], [7.851, 4.261, 10.048], [2.379, 5.081, 11.509], [6.371, 1.542, 8.615], [6.106, 6.777, 6.214], [9.426, 0.064, 12.266], [8.414, 3.063, 7.893], [5.112, 5.533, 5.811], [2.573, 9.943, 9.937], [1.471, 6.856, 6.272], [6.089, 8.015, 10.456], [0.022, 9.752, 10.135], [4.819, 0.511, 5.471], [1.278, 5.788, 12.458], [8.879, 8.308, 7.151], [5.34, 3.008, 10.633], [3.632, 4.993, 7.858], [3.628, 3.132, 5.825], [1.531, 9.895, 12.318], [10.499, 2.358, 11.448], [0.036, 9.49, 11.726], [5.138, 7.036, 12.768], [1.202, 9.896, 6.217], [1.726, 8.403, 5.738], [6.307, 4.316, 10.57], [1.096, 9.805, 7.822], [4.09, 7.516, 8.901], [7.354, 10.024, 5.738], [5.618, 1.441, 12.781], [2.059, 3.635, 10.856], [0.828, 2.873, 10.165], [10.402, 6.494, 6.005], [5.373, 10.19, 23.487], [10.63, 10.185, 23.499], [6.52, 1.437, 23.921], [4.367, 10.16, 19.873], [2.91, 4.923, 20.218], [1.594, 3.185, 22.102], [2.964, 1.121, 16.235], [6.846, 6.689, 22.102], [6.516, 4.94, 23.916], [5.873, 1.254, 16.26], [5.369, 6.686, 23.486], [9.376, 3.185, 21.916], [6.882, 1.427, 18.409], [2.711, 1.437, 22.384], [8.64, 4.963, 20.037], [10.352, 6.534, 16.409], [3.26, 3.382, 18.079], [9.455, 6.922, 19.818], [1.597, 10.186, 22.104], [9.371, 6.688, 21.915], [3.048, 1.391, 20.199], [11.041, 6.419, 18.633], [5.849, 3.206, 18.094], [2.706, 8.436, 22.38], [4.539, 10.25, 16.518], [4.502, 3.255, 19.767], [8.58, 7.189, 17.957], [4.08, 1.442, 23.86], [6.873, 8.495, 18.272], [1.273, 8.431, 23.914], [4.506, 6.673, 19.777], [6.516, 8.437, 23.918], [8.503, 2.762, 18.056], [8.145, 1.44, 20.226], [9.334, 1.437, 23.878], [1.675, 8.404, 18.6], [5.37, 3.186, 23.489], [5.429, 5.109, 14.529], [4.119, 6.683, 21.897], [3.596, 9.106, 15.15], [2.707, 4.935, 22.382], [4.125, 10.198, 21.899], [5.96, 8.666, 16.414], [6.851, 10.19, 22.107], [9.52, 2.964, 19.83], [5.854, 6.668, 18.134], [4.076, 4.938, 23.855], [10.628, 3.182, 23.499], [1.591, 6.684, 22.099], [11.032, 10.087, 18.217], [9.331, 8.437, 23.872], [7.961, 4.937, 22.398], [1.273, 4.934, 23.916], [1.226, 5.08, 16.412], [4.123, 3.184, 21.898], [10.686, 1.38, 20.014], [4.077, 8.439, 23.85], [5.676, 10.256, 18.298], [9.585, 10.193, 19.699], [3.215, 9.85, 18.164], [10.625, 6.683, 23.498], [8.172, 8.457, 20.225], [9.33, 4.936, 23.872], [9.38, 10.194, 21.916], [2.026, 4.981, 18.319], [1.277, 1.434, 23.919], [2.99, 8.442, 20.277], [7.965, 1.438, 22.401], [5.546, 1.497, 19.981], [6.85, 3.187, 22.108], [7.96, 8.438, 22.399], [10.739, 8.476, 20.082], [4.407, 2.962, 15.87], [10.303, 6.779, 14.46], [4.057, 9.132, 11.955], [5.554, 4.946, 20.062], [4.438, 7.024, 15.86], [7.187, 0.409, 13.923], [3.143, 6.729, 18.226], [5.548, 8.425, 19.929], [1.55, 9.827, 15.1], [11.045, 3.543, 18.587], [8.041, 4.274, 13.697], [10.109, 3.194, 16.378], [8.933, 4.981, 16.416], [8.192, 2.267, 12.651], [9.156, 5.562, 12.39], [7.269, 4.954, 18.124], [1.826, 1.43, 18.358]]}, "notes_on_the_results": {"known_limit": "Where our DFT code holds a lanthanide's 4f shell in the core, it uses pslibrary's PAW files with an added f projector. That projector was set by agreement with VASP, so a repeat in VASP isn't wholly independent. "}, "run_times": ["melt and quench of 2 cells with the learned potential PET-MAD, 64 runs (161 atoms): 2,015 to 6,331 s each on 4 vCPUs (AMD EPYC, Intel Xeon).", "r²SCAN relaxation in our DFT code, 127 runs (161 atoms): 126 to 974 s each on 16 vCPUs (AMD EPYC, Intel Xeon).", "HSE06 single point in our DFT code, 4 runs (161 atoms): 677 to 1,255 s each on 16 vCPUs (AMD EPYC, Intel Xeon)."]}